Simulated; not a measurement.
{"formula": "NiRuPt14", "space_group": "Amm2", "property": "band gap", "method": {"name": "HSE06, without phonons or spin–orbit coupling", "program": "dft", "known_error": "In our tests HSE06 closed several narrow gaps, of up to 0.3 eV, and an optical one of 0.75 eV. A zero can also be false where the real crystal has a lower symmetry."}, "notes": ["The remaining notes are on the crystal's structure and ground state.", "The magnetic orders were compared without spin–orbit coupling, which is strong on Ru, and can change which is lowest.", "r²SCAN can give a metal moments that are too large, or that the real one lacks, and can choose the wrong order."], "values": {"band_gap_eV": 0.0}, "structure": {"cell": {"a": 9.172, "b": 5.507, "c": 9.546}, "sites": [["Ni", "2a", 0, 0, 0], ["Ru", "2a", 0, 0, 0.4873], ["Pt", "2b", 0.5, 0, 0.1437], ["Pt", "2b", 0.5, 0, 0.6431], ["Pt", "4c", 0.2465, 0, 0.3185], ["Pt", "4c", 0.2467, 0, 0.8182], ["Pt", "4d", 0, 0.2516, 0.2427], ["Pt", "4e", 0.5, 0.2496, 0.8938], ["Pt", "8f", 0.2398, 0.249, 0.0659]], "relaxed_in": "r²SCAN", "starting_structure": "a calculated one from the Alexandria database"}, "ground_state": {"method": "r²SCAN", "program": "dft", "energy_above_hull_meV_per_atom": 48, "band_gap_eV": 0.0, "band_gap_with_spin_orbit_eV": 0.0, "magnetic_order": "antiferromagnetic"}, "run_times": {"this_property": ["HSE06 single point with band energies (32 atoms, 16 k-points, bands at 10 k-points, spin-polarised): 8.3 min on 32 vCPUs (Intel Xeon).", "HSE06 single point (32 atoms, 16 k-points, spin-polarised): 8.8 min on 16 vCPUs (Intel Xeon).", "Together these used 6.8 vCPU-hours."]}}